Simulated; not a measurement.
{"material": "HfSn", "space_group": "P2_13 (198)", "method": "Plane-wave PAW DFT in our DFT code, on a perfect, fully ordered crystal, which may really be disordered, or stable only at another pressure or temperature. The main method, r²SCAN, relaxed it at 0 K within its space group, and searched its primitive cell for a lower electronic or magnetic state. Its Fermi surface is in r²SCAN, PBEsol, LAK (the meta-GGA of Lebeda, Aschebrock and Kümmel), HSE06 and r²SCAN with spin–orbit coupling, all from that structure and any moments, with no further search. Spin–orbit coupling is left out unless it's named. The interpolated bands were cut into sheets at a row of energies, for a thermal mean at 295 K, and Chambers's formula was summed over the electrons' semiclassical orbits on them, without magnetic breakdown. Except in any section on phonons, the scattering isn't calculated. Every state is assumed to have either the same mean free path λ or the same relaxation time, whose size then cancels from the weak-field Hall coefficient. In r²SCAN with spin–orbit coupling the sheets are the program's coarser ones, since the run with the usual ones failed. The Hall tensors for assumed scattering in r²SCAN with spin–orbit coupling, at 295 K, and any bands' parts of them, come instead from further runs, in which our own code summed the weak-field limit of Chambers's formula over the sheets' triangles, with no orbits. Those sheets were cut at the usual accuracy, though in r²SCAN with spin–orbit coupling without the program's optional refinement.", "definitions": "The Hall tensor R is that of E = (R B) × J, and is negative for electrons. Its mean is a third of its trace. The Hall density is 1/|eR|, from that mean, and counts the carriers only for a single round pocket. ρλ is the resistivity times an equal path, and its mean is that of the mean conductivity. The Hall mobility is the size of the mean R over the mean resistivity, so in an anisotropic metal it mixes directions. It's left out where the anisotropy is extreme, or puts it above the mobility for every choice of axes. The ballistic conductance is per area of the named plane. x lies along a, y in the plane of a and b, and z at right angles to both.", "tests": "Our tests, as shares of a Hall tensor's largest component (or of 0.5e-10 m³/C, if that is more), for assumed scattering: in the main method, finer meshes and sheets moved about 4,000 metals' tensors at 0 K by a median 0.3%, about one in 100 by over 10%, and the worst by 56%. Our own sum over the triangles stands in for the orbits where the usual sheets failed, where ρλ differs over tenfold between directions, or where the tensors at 0 and 295 K lie very far apart. In PBEsol, VASP with BoltzTraP2 repeated 131 cells of up to 8 atoms within a median 2.5% for equal paths and 5% for equal times, though a tenth were over about 20% off, and the worst 73%. The finer settings moved the mean transverse magnetoresistance at 100 T nm by a median 0.3% of itself and up to 20%, where it's over 0.001%. HSE06's k-mesh is twice as coarse as the others', and neither it nor the phonons' meshes were tested.", "lab_check": "Our Hall coefficients missed their lab check, which was fixed beforehand for equal paths. In 15 nonmagnetic compounds at room temperature, two of them silicides and none an aluminide, the main method's differed from the measured ones by a median 59%, with one sign wrong, and 5 of 14 elements' signs were wrong too. For equal times the compounds' differed by 57%, with no sign wrong. With the phonons' own scattering they differed by 39%, with no sign wrong, in the 14 that gave a value. Most of the measurements are of films or were read off figures, and three doubtful ones were left out. Other studies of three of our worst misses, which we looked for only afterwards, differ from those used by up to tenfold and lie nearer to ours, so these figures may overstate our errors up to twofold.", "series": ["The Hf–Sn system: Hall coefficients"], "doubts": ["Some of these results are doubtful; see the notes after them."], "with_the_phonons'_scattering": {"method": "The linearised Boltzmann equation was solved at 295 K, at each functional's own 0 K lattice and without spin–orbit coupling, with harmonic phonons and their couplings from density-functional perturbation theory. It leaves out thermal expansion, anharmonicity, defects and all other scattering. The mean free path is ρλ over the resistivity, averaged over three axes.", "no_result": {"r²SCAN": "Its harmonic phonons have imaginary modes, of up to 1.2i meV, beside which the scattering has no converged value."}}, "Hall_coefficient_at_295_K_for_assumed_scattering_1e-10_m3_C": {"r²SCAN": {"equal_mean_free_paths": 1.95, "equal_relaxation_times": 1.26}, "PBEsol": {"equal_mean_free_paths": 2.16, "equal_relaxation_times": 1.68}, "LAK": {"equal_mean_free_paths": 1.52, "equal_relaxation_times": 0.721}, "HSE06": {"equal_mean_free_paths": 2.07, "equal_relaxation_times": 0.904}, "r²SCAN with spin–orbit coupling": {"equal_mean_free_paths": 1.82, "equal_relaxation_times": 1.45}}, "its_mean_for_equal_paths": {"sign": "All 5 methods with a value have it positive, though they share that assumption.", "range_across_methods_1e-10_m3_C": 0.64, "as_percent_of_their_mean_size": 34.0}, "from_that_mean": {"r²SCAN": {"sign": "as of holes", "Hall_density_1e22_per_cm3": 3.2, "Hall_density_per_atom": 0.719, "Hall_mobility_for_each_nm_of_path_cm2_V_s": 1.25}, "PBEsol": {"sign": "as of holes", "Hall_density_1e22_per_cm3": 2.89, "Hall_density_per_atom": 0.649, "Hall_mobility_for_each_nm_of_path_cm2_V_s": 1.38}, "LAK": {"sign": "as of holes", "Hall_density_1e22_per_cm3": 4.11, "Hall_density_per_atom": 0.923, "Hall_mobility_for_each_nm_of_path_cm2_V_s": 0.998}, "HSE06": {"sign": "as of holes", "Hall_density_1e22_per_cm3": 3.02, "Hall_density_per_atom": 0.678, "Hall_mobility_for_each_nm_of_path_cm2_V_s": 1.31}, "r²SCAN with spin–orbit coupling": {"sign": "as of holes", "Hall_density_1e22_per_cm3": 3.43, "Hall_density_per_atom": 0.77, "Hall_mobility_for_each_nm_of_path_cm2_V_s": 1.11}}, "by_band_in_r²SCAN_for_equal_paths": {"about": "The bands near the Fermi level, upwards in energy, but for those with next to no part. Two that a screw axis sticks together on a face of the zone count as one.", "bands": [{"percent_of_the_conductivity": 61.4, "part_of_the_mean_Hall_coefficient_1e-10_m3_C": 4.73}, {"percent_of_the_conductivity": 34.8, "part_of_the_mean_Hall_coefficient_1e-10_m3_C": -2.26}, {"percent_of_the_conductivity": 3.8, "part_of_the_mean_Hall_coefficient_1e-10_m3_C": -0.516}]}, "magnetoresistance": {"about": "The rise of the resistivity in a field, in % and to no finer than 0.001, for equal paths. It depends only on the field times the path. A mean is over fields and currents along x, y and z. These values have no lab check.", "transverse_mean": {"r²SCAN": {"100 T nm": 0.88, "1000 T nm": 37.0}, "PBEsol": {"100 T nm": 0.82, "1000 T nm": 37.0}, "LAK": {"100 T nm": 0.94, "1000 T nm": 36.0}, "HSE06": {"100 T nm": 0.91, "1000 T nm": 37.0}, "r²SCAN with spin–orbit coupling": {"100 T nm": 1.1, "1000 T nm": 41.0}}, "longitudinal_mean": {"r²SCAN": {"100 T nm": 0.55, "1000 T nm": 18.0}, "PBEsol": {"100 T nm": 0.52, "1000 T nm": 18.0}, "LAK": {"100 T nm": 0.59, "1000 T nm": 18.0}, "HSE06": {"100 T nm": 0.57, "1000 T nm": 18.0}, "r²SCAN with spin–orbit coupling": {"100 T nm": 0.5, "1000 T nm": 15.0}}}, "Fermi_surface": {"r²SCAN": {"rho_lambda_1e-16_ohm_m2": 15.6, "mean_speed_1e5_m_s": 3.49, "ballistic_conductance_1e15_S_m2": {"(001)": 0.478, "(110)": 0.479, "(111)": 0.483}}, "PBEsol": {"rho_lambda_1e-16_ohm_m2": 15.6, "mean_speed_1e5_m_s": 3.22, "ballistic_conductance_1e15_S_m2": {"(001)": 0.479, "(110)": 0.475, "(111)": 0.482}}, "LAK": {"rho_lambda_1e-16_ohm_m2": 15.2, "mean_speed_1e5_m_s": 3.68, "ballistic_conductance_1e15_S_m2": {"(001)": 0.491, "(110)": 0.493, "(111)": 0.492}}, "HSE06": {"rho_lambda_1e-16_ohm_m2": 15.8, "mean_speed_1e5_m_s": 4.01, "ballistic_conductance_1e15_S_m2": {"(001)": 0.469, "(110)": 0.474, "(111)": 0.478}}, "r²SCAN with spin–orbit coupling": {"rho_lambda_1e-16_ohm_m2": 16.4, "mean_speed_1e5_m_s": 3.42, "ballistic_conductance_1e15_S_m2": {"(001)": 0.455, "(110)": 0.457, "(111)": 0.46}}}, "at_0_K": {"Hall_coefficient_1e-10_m3_C": {"r²SCAN": {"equal_mean_free_paths": 1.99, "equal_relaxation_times": 1.45}}, "largest_change_of_a_component_with_finer_meshes_and_sheets_in_r²SCAN": {"equal_mean_free_paths": {"1e-10_m3_C": 0.007, "percent_of_the_largest_component": 0.3}, "equal_relaxation_times": {"1e-10_m3_C": 0.004, "percent_of_the_largest_component": 0.3}}}, "copper_calculated_likewise": {"Hall_coefficient_at_295_K_1e-10_m3_C": {"with_the_phonons'_scattering": {"r²SCAN": -0.399, "PBEsol": -0.389, "RPBE": -0.477}, "equal_mean_free_paths": {"r²SCAN": -0.357, "PBEsol": -0.358, "LAK": -0.35, "HSE06": -0.375}, "equal_relaxation_times": {"r²SCAN": -0.452, "PBEsol": -0.453, "LAK": -0.444, "HSE06": -0.472}}, "transverse_magnetoresistance_at_100_T_nm_percent": {"r²SCAN": 0.027, "PBEsol": 0.027, "LAK": 0.027, "HSE06": 0.028}}, "structure_in_r²SCAN": {"conventional_cell": {"lengths_A": [5.6429, 5.6429, 5.6429], "angles_deg": [90.0, 90.0, 90.0]}, "primitive_vectors_A": [[5.6429, 0.0, 0.0], [0.0, 5.6429, 0.0], [0.0, 0.0, 5.6429]], "fractional_sites": [["Hf", 0.1068, 0.1068, 0.1068], ["Hf", 0.3932, 0.8932, 0.6068], ["Hf", 0.8932, 0.6068, 0.3932], ["Hf", 0.6068, 0.3932, 0.8932], ["Sn", 0.4066, 0.4066, 0.4066], ["Sn", 0.0934, 0.5934, 0.9066], ["Sn", 0.5934, 0.9066, 0.0934], ["Sn", 0.9066, 0.0934, 0.5934]]}, "notes_on_the_results": {"doubts": ["In HSE06 the program warned of a possible lower state, with a gap or unpaired spins, though true metals can get that warning too. None was searched for.", "Its lattice has imaginary harmonic phonons at 295 K in r²SCAN, of up to 1.2i meV. Whether the real crystal keeps this structure wasn't calculated."]}, "run_times": ["r²SCAN relaxation of the crystal, with a search for lower electronic states, in our DFT code (8 atoms): 537 s on 32 vCPUs (Intel Xeon).", "r²SCAN Fermi sheets at 295 K, with their orbits in a magnetic field, in our DFT code (8 atoms): 75 s on 16 vCPUs (AMD EPYC).", "r²SCAN Fermi sheets at 0 K, with their orbits in a magnetic field, in our DFT code, 2 runs (8 atoms): 28 to 45 s each on 16 vCPUs (Intel Xeon).", "PBEsol Fermi sheets at 295 K, with their orbits in a magnetic field, in our DFT code (8 atoms): 29 s on 16 vCPUs (AMD EPYC 9R45).", "LAK Fermi sheets at 295 K, with their orbits in a magnetic field, in our DFT code (8 atoms): 58 s on 16 vCPUs (AMD EPYC).", "HSE06 Fermi sheets at 295 K, with their orbits in a magnetic field, in our DFT code (8 atoms): 60 s on 16 vCPUs (AMD EPYC).", "r²SCAN with spin–orbit coupling Fermi sheets at 295 K, with their orbits in a magnetic field, in our DFT code, in which at least one calculation stopped for want of memory: 278 s on 16 vCPUs (AMD EPYC 9755).", "r²SCAN with spin–orbit coupling Fermi sheets at 295 K, with their orbits in a magnetic field, in our DFT code (8 atoms): 73 s on 16 vCPUs (Intel Xeon).", "r²SCAN phonons and their Hall coefficient, in our DFT code (8 atoms): 4,980 s on 32 vCPUs (Intel Xeon).", "r²SCAN with spin–orbit coupling Fermi sheets at 295 K, for the sum over their triangles, in our DFT code (8 atoms): 86 s on 16 vCPUs (Intel Xeon)."]}